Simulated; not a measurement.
{"formula": "H", "space_group": "Pa-3", "property": "spin–orbit splittings at the band edges", "method": {"name": "r²SCAN with spin–orbit coupling", "program": "dft", "known_error": "In our tests on 11 semiconductors with no atom heavier than tellurium, r²SCAN's split-off energies were typically 5% under the measured ones (in Carrier and Wei, arXiv:cond-mat/0403409), while its gaps are usually too narrow, and its spin splittings have had only one test against measurement (Sakano et al., arXiv:1205.3005)."}, "notes": ["The bands, and so the gap, were made self-consistent with spin–orbit coupling, with no atom moved.", "The crystal has an inversion, which with time reversal keeps every level twofold, so no band's spins are split.", "The remaining notes are on the crystal's structure and ground state.", "In a crystal of molecules, the gap in r²SCAN+rVV10 was typically 35 to 45% narrower than by G₀W₀ in our tests."], "structure": {"cell": {"a": 4.563}, "sites": [["H", "8c", 0.047, 0.047, 0.047]], "relaxed_in": "r²SCAN+rVV10", "starting_structure": "a calculated one from the Materials Cloud three-dimensional crystals database, as copied in the data set Massive Atomic Diversity"}, "values": {"r²SCAN_gap_without_the_coupling_eV": 10.13, "r²SCAN_gap_with_the_coupling_eV": 10.13, "valence_top_at": "X", "conduction_bottom_at": "R", "valence_spin_splitting_meV": 0, "valence_spin_splitting_coefficient_α_eV_Å": 0, "conduction_spin_splitting_meV": 0, "conduction_spin_splitting_coefficient_α_eV_Å": 0}, "measured": ["Measured on H2 (solid, P63/mmc): optical gap 11.1 eV (solid hydrogen, absorption edge, approximate).", "Measured on H2 (solid, P63/mmc): optical gap 10.9 eV (electronic excitation threshold at zero pressure)."], "ground_state": {"method": "r²SCAN+rVV10", "program": "dft", "energy_above_hull_meV_per_atom": 0, "magnetic_order": "none"}, "notes_on_the_results": {"notes": ["Without the coupling, neither edge is a threefold level that lies clear of the other bands, so no split-off energy is given."]}, "run_times": {"this_property": ["r²SCAN single point, 2 runs (8 atoms): 4 s (432 k-points) and 5 s (5×5×5 k-mesh) on 4 vCPUs (AMD EPYC).", "r²SCAN single point with band energies, 3 runs (8 atoms, 5×5×5 k-mesh): from 4 s (bands at 11 k-points) to 5 s (bands at 35 k-points) on 4 vCPUs (AMD EPYC), summing to 14 s.", "r²SCAN+SOC single point with band energies (8 atoms, 5×5×5 k-mesh, with a search for the band edges over many further k-points): 5 s on 16 vCPUs (AMD EPYC).", "Together these used 2.9 vCPU-minutes."]}}